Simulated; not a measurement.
{"formula": "Cs2KMnF6", "space_group": "I4/mmm", "property": "the elastic constants, and the bulk, shear and Young's moduli", "method": {"name": "small strains, starting from the crystal as relaxed in r²SCAN+D3", "program": "our DFT code", "run_in": "r²SCAN+D3", "as_run": ["Our DFT code strained the relaxed crystal, in r²SCAN+D3."], "by_quantity": ["elastic constant C₁₁, elastic constant C₁₂, elastic constant C₁₃, elastic constant C₃₃, elastic constant C₄₄, elastic constant C₆₆: r²SCAN+D3; in the listed cell's axes, as a mean over any domains of the calculated I4/mmm structure"], "in_general": "The cell is strained slightly along each independent direction, its atoms are relaxed, and the elastic constants are read from the stresses, in the ground state's own method and magnetic order. The moduli are Hill's means for a dense polycrystal at 0 K. They say how a perfect crystal gives at first, and nothing of when it yields or breaks. Our DFT code, VASP or ABINIT gives the forces and stresses, and our own scripts fit the constants to them. Outside our DFT code they also relax the atoms, and they correct VASP's stress for its cutoff."}, "notes": ["Our DFT code strained the relaxed crystal, in r²SCAN+D3."], "values": {"bulk_modulus_in_GPa": 41, "shear_modulus_in_GPa": 20, "Young's_modulus_in_GPa": 51}, "structure": {"cell": {"a": 6.258, "c": 9.291}, "sites": [["Cs", "4d", 0, 0.5, 0.25], ["K", "2a", 0, 0, 0], ["Mn", "2b", 0, 0, 0.5], ["F", "4e", 0, 0, 0.2739], ["F", "8h", 0.289, 0.289, 0]], "relaxed_in": "r²SCAN+D3", "starting_structure": "a calculated one from the Materials Project"}, "notes_on_the_results": {"notes": ["Elastic constants in GPa (atoms relaxed under strains of about 1%, x along a and y in the plane of a and b): C₁₁ = 67.2, C₁₂ = 36.8, C₁₃ = 21.3, C₃₃ = 78.2, C₄₄ = 15.9, C₆₆ = 25.0.", "A polycrystal, by Hill's mean: bulk modulus 41.2 GPa, shear modulus 19.5 GPa, Young's modulus 50.6 GPa, Poisson's ratio 0.30."]}, "run_times": {"this_calculation": ["Our DFT code, r²SCAN+D3 relaxation in a fixed cell for the elastic constants, 5 runs (20 atoms, 64 k-points, spin-polarised): from 8 s (1 step) to 61 s (5 steps) on 16 vCPUs, summing to 2.7 min."]}}